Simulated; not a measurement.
{"formula": "BaCrF5", "space_group": "C2/c", "property": "Bader charges", "method": {"name": "r²SCAN+U (U = 1 eV on Cr), with Bader's analysis of the density", "program": "our DFT code", "known_error": "In our tests on over 100 crystals, our DFT code's and VASP's mean charges of an element differed by 0.01 e in the median, and by about 0.3 e at most, in perchlorates, where our DFT code's match a calculation with all the electrons."}, "notes": ["A Bader charge is not an oxidation state: in a salt it's usually smaller, and in an alloy it also counts how the atoms share the space.", "Our own script averages the atoms' charges, and gives any maximum of the density on a bond between two like atoms of a non-metal or metalloid to those atoms.", "The remaining notes are on the crystal's structure and ground state.", "In our tests on five chlorides and bromides, the gap in r²SCAN with a U was up to 1.5 eV too narrow. We have tested no fluoride, whose gap may be several eV too narrow.", "r²SCAN+U can choose the wrong magnetic order, or give one to a crystal that really has none."], "caution": "The crystal's structure or ground state is in some doubt; see the notes after the results.", "values": {"mean_charges_e": {"Ba": 1.75, "Cr": 2.08, "F": -0.77}, "mean_basin_volumes_Å3": {"Ba": 25.1, "Cr": 7.7, "F": 16.5}}, "structure": {"cell": {"a": 9.517, "b": 7.082, "c": 7.863, "beta": 112.54}, "sites": [["Ba", "4e", 0, 0.4514, 0.25], ["Cr", "4a", 0, 0, 0], ["F", "4e", 0, 0.0547, 0.25], ["F", "8f", 0.0207, 0.2661, -0.0267], ["F", "8f", 0.2119, 0.0296, 0.6017]], "relaxed_in": "r²SCAN+U (U = 1 eV on Cr)", "starting_structure": "a calculated one from the Open Quantum Materials Database"}, "ground_state": {"method": "r²SCAN+U", "program": "our DFT code", "energy_above_hull_meV_per_atom": 95, "magnetic_order": "antiferromagnetic"}, "notes_on_the_results": {"notes": ["The basins leave out 6% of the cell, where the density is under 0.001 electrons per bohr³.", "The remaining notes are on the crystal's structure and ground state.", "The crystal's relaxation moved far from the starting structure.", "The crystal lies 95 meV per atom above another structure of this formula, one from the Materials Project in space group P2_12_12_1.", "In rougher runs, whose k-points may differ, another magnetic order lies only 2.9 meV per Cr above the one that is given, and has a gap in r²SCAN+U that is about 0.4 eV narrower."]}, "run_times": {"this_property": ["Our DFT code, r²SCAN+U single point with Bader charges (14 atoms, 192 k-points, spin-polarised): 76 s on 16 vCPUs (Intel Xeon)."]}}